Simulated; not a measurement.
{"formula": "CaYPd8B2", "space_group": "P6/mmm", "property": "relaxed structure and formation energy", "method": {"name": "r²SCAN", "program": "dft", "known_error": "On alloys and other crystals with few anions or none in our tests, it missed measured formation enthalpies by 0.05 eV per atom and volumes by 1.5% on average. Its competing phases and elements may have used any of our builds. Put on one zero, their energies agreed within 0.13 meV per atom in nine of ten, but about one magnetic run in fifty ended in another state."}, "notes": ["A learned potential took the relaxation's first steps, and DFT finished it. No distortion of lower symmetry was looked for, except any that an order of spins or orbitals brings, so the crystal may be unstable against one.", "The hull is built from a list of measured and predicted phases of these elements, in the same method. Most of those were relaxed by a learned potential and then loosely by DFT, which in a few left the potential's cell as it was.", "In our tests the cohesive energies of 22 transition metals missed by 0.4 eV per atom on average, and a compound carries its elements' errors in proportion.", "The states at the Fermi level are averaged over about 0.1 eV.", "A label such as Pd1 counts that element's sites, in the structure's order.", "Our list of phases has no other structure of this formula, so none was compared."], "values": {"formation_energy_eV_per_atom": -0.606, "energy_above_hull_meV_per_atom": 43, "cohesive_energy_eV_per_atom": 4.89, "band_gap_eV": 0.0, "states_at_fermi_level_per_eV_per_atom": 0.25, "unenhanced_sommerfeld_coefficient_mJ_per_K2_per_mol_of_atoms": 0.59, "density_g_per_cm3": 8.73, "volume_Å3_per_atom": 15.88, "magnetic_order": "none", "dimensions_of_bonding": 3, "is_polar": false, "nearest_neighbours_Å": {"Pd–B": 2.15, "Pd–Pd": 2.7, "Ca–Pd": 3.08, "Y–Pd": 3.12}, "neighbours": {"Ca": "12 Pd at 3.08 Å, 6 B at 3.12 Å and 2 Y at 3.76 Å", "Y": "18 Pd (6 at 3.12 and 12 at 3.54 Å) and 2 Ca at 3.76 Å", "Pd1": "9 Pd (6 at 2.77 and 3 at 3.12 Å) and 3 Y at 3.12 Å", "Pd2": "2 B at 2.15 Å (93° apart), 7 Pd (4 at 2.70, 2 at 2.77 and 1 at 2.95 Å), 2 Ca at 3.08 Å and 2 Y at 3.54 Å", "B": "6 Pd at 2.15 Å and 3 Ca at 3.12 Å"}, "lowest_mixture_of_other_formulas": [{"formula": "Ca2Pd6B", "space_group": "Fm-3m", "share_of_atoms": 0.375, "formation_energy_eV_per_atom": -0.699, "structure_is_from": "Alexandria"}, {"formula": "Y2Pd6B", "space_group": "R-3m", "share_of_atoms": 0.375, "formation_energy_eV_per_atom": -0.847, "structure_is_from": "Alexandria"}, {"formula": "Pd2B", "space_group": "Pnnm", "share_of_atoms": 0.25, "formation_energy_eV_per_atom": -0.277, "structure_is_from": "the Materials Project"}], "energy_above_that_mixture_meV_per_atom": 43}, "structure": {"cell": {"a": 5.41, "c": 7.517}, "sites": [["Ca", "1a", 0, 0, 0], ["Y", "1b", 0, 0, 0.5], ["Pd", "2d", "1/3", "2/3", 0.5], ["Pd", "6i", 0.5, 0, 0.1959], ["B", "2c", "1/3", "2/3", 0]], "relaxed_in": "r²SCAN", "before_relaxation": {"source": "a calculated one, made by putting other elements into a structure from the Materials Project or the Crystallography Open Database and relaxing it with the learned potential PET-OMat", "space_group": "P6/mmm", "cell": {"a": 5.448, "c": 7.574}, "sites": [["Ca", "1a", 0, 0, 0], ["Y", "1b", 0, 0, 0.5], ["Pd", "2d", "1/3", "2/3", 0.5], ["Pd", "6i", 0.5, 0, 0.1954], ["B", "2c", "1/3", "2/3", 0]]}}, "notes_on_the_results": {"notes": ["The formation energy is relative to fcc Ca, hcp Y (ferromagnetic in r²SCAN, unlike the real metal; the moments lower that metal by about 40 meV per Y atom), fcc Pd (ferromagnetic in r²SCAN, unlike the real metal; the moments lower that metal by about 10 meV per Pd atom) and α-rhombohedral B.", "No lower state came from starting with parallel or opposed spins."]}, "run_times": {"relaxation_and_ground_state": ["The learned potential PET-MAD, first guess at the structure, which DFT may not use (12 atoms): 8 s on 4 vCPUs (Intel Xeon).", "r²SCAN single point, 14 runs: from 7 s (12 atoms, 288 k-points, light settings) to 80 s (24 atoms, 147 k-points, spin-polarised, light settings) on 4 vCPUs, summing to 6.0 min.", "r²SCAN relaxation, 2 runs (12 atoms): 11 s (245 k-points, 6 steps) and 22 s (567 k-points, 4 steps) on 4 vCPUs (Intel Xeon 6975P-C).", "r²SCAN single point with band energies (12 atoms, 384 k-points, bands at 109 k-points): 28 s on 4 vCPUs (Intel Xeon 6975P-C).", "Together these used 29 vCPU-minutes."]}}